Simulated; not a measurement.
{"formula": "PdAg2Au3", "space_group": "P2_1/m", "property": "relaxed structure and formation energy", "method": {"name": "r²SCAN", "program": "dft", "known_error": "On alloys and other crystals with few anions or none in our tests, it missed measured formation enthalpies by 0.05 eV per atom and volumes by 1.5% on average. Its competing phases and elements may have used any of our builds. Put on one zero, their energies agreed within 0.13 meV per atom in nine of ten, but about one magnetic run in fifty ended in another state."}, "notes": ["A learned potential took the relaxation's first steps, and DFT finished it. No distortion of lower symmetry was looked for, except any that an order of spins or orbitals brings, so the crystal may be unstable against one.", "The values with spin–orbit coupling rest on a further run, with no atom moved. All the others leave it out.", "The hull is built from a list of measured and predicted phases of these elements, in the same method. Most of those were relaxed by a learned potential and then loosely by DFT, which in a few left the potential's cell as it was.", "In our tests the cohesive energies of 22 transition metals missed by 0.4 eV per atom on average, and a compound carries its elements' errors in proportion.", "The states at the Fermi level are averaged over about 0.1 eV.", "A label such as Ag1 counts that element's sites, in the structure's order.", "The formation energy is relative to fcc Pd (ferromagnetic in r²SCAN, unlike the real metal; the moments lower that metal by about 10 meV per Pd atom), fcc Ag and fcc Au.", "Our list of phases has no other structure of this formula, so none was compared."], "values": {"formation_energy_eV_per_atom": -0.107, "energy_above_hull_meV_per_atom": 1, "cohesive_energy_eV_per_atom": 3.46, "band_gap_eV": 0.0, "states_at_fermi_level_per_eV_per_atom": 0.28, "unenhanced_sommerfeld_coefficient_mJ_per_K2_per_mol_of_atoms": 0.67, "density_g_per_cm3": 14.92, "volume_Å3_per_atom": 16.94, "magnetic_order": "none", "formation_energy_with_spin_orbit_eV_per_atom": -0.107, "band_gap_with_spin_orbit_eV": 0.0, "states_at_fermi_level_with_spin_orbit_per_eV_per_atom": 0.29, "dimensions_of_bonding": 3, "is_polar": false, "nearest_neighbours_Å": {"Pd–Au": 2.85, "Ag–Ag": 2.86, "Ag–Au": 2.86}, "neighbours": {"Pd": "7 Au at 2.85 to 2.90 Å and 5 Ag (4 at 2.88 and 1 at 2.89 Å) [cuboctahedron]", "Ag1": "2 Ag at 2.86 Å, 7 Au (1 at 2.86, 5 at 2.88 and 1 at 2.93 Å) and 3 Pd (2 at 2.88 and 1 at 2.89 Å) [cuboctahedron]", "Ag2": "8 Au at 2.86 to 2.93 Å, 2 Pd at 2.88 Å and 2 Ag at 2.90 Å [cuboctahedron]", "Au1": "3 Pd (2 at 2.85 and 1 at 2.89 Å), 5 Ag (1 at 2.87, 3 at 2.88 and 1 at 2.93 Å) and 4 Au (2 at 2.88 and 2 at 2.89 Å) [cuboctahedron]", "Au2": "5 Ag (2 at 2.87, 2 at 2.88 and 1 at 2.89 Å), 5 Au (4 at 2.89 and 1 at 2.91 Å) and 2 Pd at 2.89 and 2.90 Å [cuboctahedron]", "Au3": "2 Pd at 2.86 Å, 5 Ag (2 at 2.86, 2 at 2.88 and 1 at 2.93 Å) and 5 Au (2 at 2.89, 1 at 2.91 and 2 at 2.92 Å) [cuboctahedron]"}, "lowest_mixture_of_other_formulas": [{"formula": "PdAgAu2", "space_group": "P4/mmm", "share_of_atoms": 0.667, "formation_energy_eV_per_atom": -0.122, "structure_is_from": "Alexandria"}, {"formula": "AgAu", "space_group": "P4/mmm", "share_of_atoms": 0.333, "formation_energy_eV_per_atom": -0.079, "structure_is_by_analogy": true}], "energy_above_that_mixture_meV_per_atom": 1}, "structure": {"cell": {"a": 5.792, "b": 4.05, "c": 8.663, "beta": 90.49}, "sites": [["Pd", "2e", 0.1235, 0.25, 0.2494], ["Ag", "2e", 0.1235, 0.25, 0.5825], ["Ag", "2e", 0.6271, 0.25, 0.9161], ["Au", "2e", 0.1219, 0.25, 0.9153], ["Au", "2e", 0.6247, 0.25, 0.2496], ["Au", "2e", 0.6293, 0.25, 0.586]], "relaxed_in": "r²SCAN", "before_relaxation": {"source": "a calculated one from the Alexandria database", "space_group": "P2_1/m", "cell": {"a": 5.746, "b": 4.137, "c": 8.815, "beta": 91.23}, "sites": [["Pd", "2e", 0.1243, 0.25, 0.249], ["Ag", "2e", 0.1242, 0.25, 0.5828], ["Ag", "2e", 0.6262, 0.25, 0.9158], ["Au", "2e", 0.1224, 0.25, 0.9157], ["Au", "2e", 0.6252, 0.25, 0.2497], ["Au", "2e", 0.6284, 0.25, 0.5859]]}}, "notes_on_the_results": {"notes": ["The relaxed crystal is itself among the listed phases, one from Alexandria.", "No lower state came from starting with parallel or opposed spins."]}, "run_times": {"relaxation_and_ground_state": ["The learned potential PET-MAD, first guess at the structure, which DFT may not use (12 atoms): 9 s on 4 vCPUs (Intel Xeon).", "r²SCAN single point, 5 runs (12 atoms): from 14 s (168 k-points, light settings) to 19 s (48 k-points, spin-polarised) on 4 vCPUs (AMD EPYC), summing to 83 s.", "r²SCAN single point, 9 runs: from 11 s (12 atoms, 144 k-points, spin-polarised, light settings) to 41 s (24 atoms, 84 k-points, spin-polarised, light settings) on 16 vCPUs (AMD EPYC), summing to 3.4 min.", "r²SCAN relaxation, 2 runs (12 atoms): 18 s (200 k-points, 6 steps) and 24 s (420 k-points, 4 steps) on 16 vCPUs (AMD EPYC).", "r²SCAN single point with band energies (12 atoms, 210 k-points, bands at 303 k-points): 18 s on 16 vCPUs (AMD EPYC).", "r²SCAN single point with density of states (12 atoms, 105 k-points, 840-point k-mesh for the density of states): 14 s on 16 vCPUs (AMD EPYC).", "r²SCAN+SOC single point with density of states (12 atoms, 105 k-points, 840-point k-mesh for the density of states): 69 s on 16 vCPUs (AMD EPYC).", "Together these used 99 vCPU-minutes."]}}